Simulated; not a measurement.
{"series": "Loss of a proton from Ta(V) with 1 × acetate, at a net charge of q", "what_changes": "the net charge q, by protons", "about": "These values are gathered from the members' own records, and the series may have further members that aren't given here. A pair of members is compared in the methods that have both. The methods disagree on it if two put it in opposite orders, each by more than any stated margin, and it's otherwise too close to tell if one is within that margin. Signs are counted likewise. A percentage is null where the mean size is within the margin. Agreement between methods doesn't show that they're right.", "quantities": [{"quantity": "pKa, with 12 outer waters", "methods_and_checks": ["Single points in def2-TZVPD and SMD water, with any CCSD(T) in a local approximation (DLPNO) and near its basis limit, on B3LYP-D4's structures and vibrations of the lowest forms that a learned potential proposed, at 25 °C. Any CCSD(T) has ωB97M-V's outer waters. All methods share their arrangements, which scatter by about 6 kJ/mol a solute, so small differences between members may be chance. Against 183 pKa values of complexes and oxoacids that were measured, or follow from measured constants, ωB97M-V's values with 12 outer waters were 1.6 powers of ten off on average (26% of their mean size), with a mean error of −0.3. The other methods' average misses were: PBE0-D3(BJ) 2.2, r²SCAN-D4 2.6, CCSD(T) 2.1 (on 81). Between like-charged cases that differ only in the ion or the ligand, the 1548 changes were off by 55% of their measured mean size, and 90% of the 1221 of a power of ten or more had the right sign. Within one oxidation state, the 563 changes were off by 80% of their measured mean size, and 85% of the 362 of a power of ten or more had the right sign. The check of ωB97M-V, whose marks were 2 powers of ten, 50% and 85%, was missed. ", "The local approximation can err more for a metal's oxo ions than for other species. On seven such reactions it was within 0.04 eV of canonical CCSD(T) for four, and off by 1.0, 2.2 and 2.3 powers of ten for the rest, the last being for HMnO₄'s pKa with no outer waters, which it puts at −2.0 against the canonical −4.3 (about 50% off)."], "members": [{"member": "q = 0", "note": "[Ta(C₂H₃O₂)(OH)₄(H₂O)] ⇌ [Ta(C₂H₃O₂)(OH)₅]⁻ + H⁺.", "ωB97M-V": 3.7, "PBE0-D3(BJ)": 4.6, "r²SCAN-D4": 3.3, "CCSD(T)": 3.8}, {"member": "q = −1", "note": "[Ta(C₂H₃O₂)(OH)₅]⁻ ⇌ [TaO(C₂H₃O₂)(OH)₄]²⁻ + H⁺.", "ωB97M-V": 8.6, "PBE0-D3(BJ)": 7.2, "r²SCAN-D4": 7.5, "CCSD(T)": 6.0}], "agreement": {"margin": 0.5, "all methods": {"on_each_member's_sign": {"agree": 2, "disagree": 0}, "on_each_pair's_order": {"agree": 1, "disagree": 0}}, "PBE0-D3(BJ) against ωB97M-V": {"on_each_member's_sign": {"agree": 2, "disagree": 0}, "on_each_pair's_order": {"agree": 1, "disagree": 0}, "mean_difference": -0.25, "mean_absolute_difference_as_percent_of_the_mean_size": 18.7, "mean_absolute_difference_in_changes_between_members_as_percent_of_their_mean_size": 46.9}, "r²SCAN-D4 against ωB97M-V": {"on_each_member's_sign": {"agree": 2, "disagree": 0}, "on_each_pair's_order": {"agree": 1, "disagree": 0}, "mean_difference": -0.75, "mean_absolute_difference_as_percent_of_the_mean_size": 12.2, "mean_absolute_difference_in_changes_between_members_as_percent_of_their_mean_size": 14.3}, "CCSD(T) against ωB97M-V": {"on_each_member's_sign": {"agree": 2, "disagree": 0}, "on_each_pair's_order": {"agree": 1, "disagree": 0}, "mean_difference": -1.25, "mean_absolute_difference_as_percent_of_the_mean_size": 22.0, "mean_absolute_difference_in_changes_between_members_as_percent_of_their_mean_size": 55.1}}}, {"quantity": "pKa, with no outer waters", "methods_and_checks": ["Single points in def2-TZVPD and SMD water, with any CCSD(T) in a local approximation (DLPNO) and near its basis limit, on B3LYP-D4's structures and vibrations of the lowest forms that a learned potential proposed, at 25 °C. Each species' form was chosen by ωB97M-V, allowing for outer waters, and so needn't be its lowest without them, or in another method. Against 184 pKa values of complexes and oxoacids that were measured, or follow from measured constants, ωB97M-V's values with no outer waters were 3.7 powers of ten off on average (61% of their mean size), with a mean error of −1.6. The other methods' average misses were: PBE0-D3(BJ) 3.7, r²SCAN-D4 3.6, LC-ωPBE-D3(BJ) 3.8, CCSD(T) 4.3 (on 98). Between like-charged cases that differ only in the ion or the ligand, the 1583 changes were off by 91% of their measured mean size, and 87% of the 1256 of a power of ten or more had the right sign. Within one oxidation state, the 564 changes were off by 118% of their measured mean size, and 85% of the 363 of a power of ten or more had the right sign. The check of ωB97M-V, whose marks were 2 powers of ten, 50% and 85%, was missed. ", "The local approximation can err more for a metal's oxo ions than for other species. On seven such reactions it was within 0.04 eV of canonical CCSD(T) for four, and off by 1.0, 2.2 and 2.3 powers of ten for the rest, the last being for HMnO₄'s pKa with no outer waters, which it puts at −2.0 against the canonical −4.3 (about 50% off)."], "members": [{"member": "q = 0", "note": "[Ta(C₂H₃O₂)(OH)₄(H₂O)] ⇌ [Ta(C₂H₃O₂)(OH)₅]⁻ + H⁺.", "ωB97M-V": 4.7, "PBE0-D3(BJ)": 7.8, "r²SCAN-D4": 6.7, "LC-ωPBE-D3(BJ)": 7.6, "CCSD(T)": 6.4}, {"member": "q = −1", "note": "[Ta(C₂H₃O₂)(OH)₅]⁻ ⇌ [TaO(C₂H₃O₂)(OH)₄]²⁻ + H⁺.", "ωB97M-V": 8.7, "PBE0-D3(BJ)": 11.6, "r²SCAN-D4": 10.7, "LC-ωPBE-D3(BJ)": 11.7, "CCSD(T)": 7.8}], "agreement": {"margin": 0.5, "all methods": {"on_each_member's_sign": {"agree": 2, "disagree": 0}, "on_each_pair's_order": {"agree": 1, "disagree": 0}}, "PBE0-D3(BJ) against ωB97M-V": {"on_each_member's_sign": {"agree": 2, "disagree": 0}, "on_each_pair's_order": {"agree": 1, "disagree": 0}, "mean_difference": 3.0, "mean_absolute_difference_as_percent_of_the_mean_size": 44.8, "mean_absolute_difference_in_changes_between_members_as_percent_of_their_mean_size": 5.0}, "r²SCAN-D4 against ωB97M-V": {"on_each_member's_sign": {"agree": 2, "disagree": 0}, "on_each_pair's_order": {"agree": 1, "disagree": 0}, "mean_difference": 2.0, "mean_absolute_difference_as_percent_of_the_mean_size": 29.9, "mean_absolute_difference_in_changes_between_members_as_percent_of_their_mean_size": 0.0}, "LC-ωPBE-D3(BJ) against ωB97M-V": {"on_each_member's_sign": {"agree": 2, "disagree": 0}, "on_each_pair's_order": {"agree": 1, "disagree": 0}, "mean_difference": 2.95, "mean_absolute_difference_as_percent_of_the_mean_size": 44.0, "mean_absolute_difference_in_changes_between_members_as_percent_of_their_mean_size": 2.5}, "CCSD(T) against ωB97M-V": {"on_each_member's_sign": {"agree": 2, "disagree": 0}, "on_each_pair's_order": {"agree": 1, "disagree": 0}, "mean_difference": 0.4, "mean_absolute_difference_as_percent_of_the_mean_size": 19.4, "mean_absolute_difference_in_changes_between_members_as_percent_of_their_mean_size": 65.0}}}]}